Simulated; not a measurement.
{"formula": "NaNi2RuO6", "space_group": "R3", "property": "band gap", "method": {"name": "HSE06, without phonons or spin–orbit coupling", "program": "dft", "known_error": "In our tests on 44 magnetic insulators of 3d metals, HSE06 missed the measured gap, mostly an edge of absorption, by 0.7 eV on average, and was usually too wide."}, "notes": ["The least direct gap is taken within one spin.", "HSE06's band edges were sought on its k-mesh, at points where the ground state's bands lie at or near their edges, and where its own levels pointed to a narrower gap. So a place that symmetry doesn't fix is usually taken from those bands, and is only rough.", "An atomic sphere holds only a third to three quarters of a 4d or 5d ion's spin.", "Coordinates of k are in the reciprocal axes of the conventional cell.", "The remaining notes are on the crystal's structure and ground state.", "r²SCAN+U can choose the wrong magnetic order, or give one to a crystal that really has none."], "caution": "Some of these results are doubtful; see the notes after them.", "structure": {"cell": {"a": 5.029, "c": 14.069}, "sites": [["Na", "3a", 0, 0, 0], ["Ni", "3a", 0, 0, 0.2038], ["Ni", "3a", 0, 0, 0.7228], ["Ru", "3a", 0, 0, 0.522], ["O", "9b", -0.0014, 0.3112, 0.1246], ["O", "9b", 0.072, 0.7305, 0.2755]], "relaxed_in": "r²SCAN+U (U = 2.4 eV on Ni)", "starting_structure": "a calculated one from the Alexandria database"}, "values": {"band_gap_eV": 1.95, "gap_type": "between opposite spins", "valence_top_at": "zone-boundary point k = (0, 0.5, 1)", "conduction_bottom_at": "zone-boundary point k = (0, 0.5, 1)", "least_direct_gap_eV": 2.15, "least_direct_gap_at": "near k = (0.27, 0.26, 0.44)", "sizes_of_the_largest_moments_within_atomic_spheres_μB": {"Ni": 1.62, "Ru": 1.58, "O": 0.12}}, "ground_state": {"method": "r²SCAN+U", "program": "dft", "energy_above_hull_meV_per_atom": 102, "band_gap_eV": 0.74, "magnetic_order": "ferrimagnetic"}, "notes_on_the_results": {"notes": ["The valence top is in the majority spin, and the conduction bottom in the other.", "HSE06 can hold up moments and open a false gap in a compound of a 4d or 5d metal that is really a metal, as many ruthenates and molybdates are.", "The remaining notes are on the crystal's structure and ground state.", "Against the structure on which the magnetic orders were first compared, the lowest one's relaxation strains the crystal by up to 1.1% and shifts atoms by up to 0.10 Å.", "The ground state leaves out spin–orbit coupling, which is strong on Ru, and can change or remove the moments, and with them the order and any gap."]}, "run_times": {"this_property": ["HSE06 single point with band energies (10 atoms, 4×4×4 k-mesh, bands at 2 k-points, spin-polarised): 45 s on 16 vCPUs (Intel Xeon)."]}}